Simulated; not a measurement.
{"formula": "Li6Sr3Pb5", "space_group": "Immm", "property": "relaxed structure and formation energy", "method": {"name": "r²SCAN", "program": "our DFT code", "known_error": "On alloys and other crystals with few anions or none in our tests, it missed measured formation enthalpies by 0.05 eV per atom and volumes by 1.5% on average. Its competing phases and elements may have used any of our builds. Put on one zero, their energies agreed within 0.13 meV per atom in nine of ten, but about one magnetic run in fifty ended in another state."}, "notes": ["A learned potential took the relaxation's first steps, and DFT finished it. No distortion of lower symmetry was looked for, except any that an order of spins or orbitals brings, so the crystal may be unstable against one.", "The values with spin–orbit coupling rest on a further run, with no atom moved. All the others leave it out. In our tests on six compounds, our DFT code and VASP differed by 0.01 eV per atom on average in the coupling's effect on the formation energy.", "The hull is built from a list of measured and predicted phases of these elements, in the same method. Most of those were relaxed by a learned potential and then loosely by DFT, which in a few left the potential's cell as it was.", "Without spin–orbit coupling, which lowers free atoms of Tl, Pb, Bi and Po, the cohesive energy is too high.", "The states at the Fermi level are averaged over about 0.1 eV.", "A label such as Li1 counts that element's sites, in the structure's order.", "The formation energy is relative to bcc Li, fcc Sr (ferromagnetic in r²SCAN, unlike the real metal; the moments lower that metal by about 8 meV per Sr atom) and fcc Pb.", "Our list of phases has no other structure of this formula, so none was compared."], "structure": {"cell": {"a": 4.957, "b": 10.052, "c": 14.591}, "sites": [["Li", "4g", 0, 0.3295, 0], ["Li", "8l", 0, 0.2109, 0.3606], ["Sr", "2b", 0, 0.5, 0.5], ["Sr", "4j", 0.5, 0, 0.2921], ["Pb", "2c", 0.5, 0.5, 0], ["Pb", "8l", 0, 0.1479, 0.1519]], "relaxed_in": "r²SCAN", "before_relaxation": {"source": "a calculated one from the Alexandria database", "space_group": "Immm", "cell": {"a": 4.977, "b": 10.112, "c": 14.609}, "sites": [["Li", "4g", 0, 0.3293, 0], ["Li", "8l", 0, 0.2109, 0.3619], ["Sr", "2b", 0, 0.5, 0.5], ["Sr", "4j", 0.5, 0, 0.2924], ["Pb", "2c", 0.5, 0.5, 0], ["Pb", "8l", 0, 0.1501, 0.1533]]}}, "values": {"formation_energy_eV_per_atom": -0.509, "energy_above_hull_meV_per_atom": 26, "cohesive_energy_eV_per_atom": 2.58, "band_gap_eV": 0.0, "states_at_fermi_level_per_eV_per_atom": 0.32, "unenhanced_sommerfeld_coefficient_mJ_per_K2_per_mol_of_atoms": 0.76, "density_g_per_cm3": 6.12, "volume_Å3_per_atom": 25.96, "magnetic_order": "none", "formation_energy_with_spin_orbit_eV_per_atom": -0.543, "band_gap_with_spin_orbit_eV": 0.0, "states_at_fermi_level_with_spin_orbit_per_eV_per_atom": 0.23, "dimensions_of_bonding": 3, "is_polar": false, "nearest_neighbours_Å": {"Li–Pb": 2.86, "Li–Sr": 3.41}, "neighbours": {"Li1": "4 Pb (2 at 2.87 and 2 at 3.01 Å), 5 Li (4 at 3.23 and 1 at 3.43 Å) and 2 Sr at 3.48 Å", "Li2": "4 Pb (2 at 2.86, 1 at 2.94 and 1 at 3.11 Å), 2 Li at 3.23 Å and 4 Sr (2 at 3.41, 1 at 3.55 and 1 at 3.66 Å)", "Sr1": "4 Li at 3.55 Å, 8 Pb at 3.64 Å and 2 Sr at 4.26 Å [4 more Li at 4.14 Å]", "Sr2": "8 Li (4 at 3.41, 2 at 3.48 and 2 at 3.66 Å), 8 Pb (4 at 3.54, 2 at 3.63 and 2 at 3.92 Å) and 1 Sr at 4.26 Å", "Pb1": "8 Li (4 at 2.94 and 4 at 3.01 Å) [distorted cube]", "Pb2": "4 Li (2 at 2.86, 1 at 2.87 and 1 at 3.11 Å), 1 Pb at 2.97 Å and 5 Sr (2 at 3.54, 1 at 3.63 and 2 at 3.64 Å)"}, "lowest_mixture_of_other_formulas": [{"formula": "Li8Pb3", "space_group": "C2/m", "share_of_atoms": 0.524, "formation_energy_eV_per_atom": -0.395, "structure_is_from": "the Materials Project"}, {"formula": "LiSr3Pb3", "space_group": "C2/m", "share_of_atoms": 0.333, "formation_energy_eV_per_atom": -0.674, "structure_is_from": "Alexandria"}, {"formula": "SrPb", "space_group": "Cmcm", "share_of_atoms": 0.143, "formation_energy_eV_per_atom": -0.723, "structure_is_from": "the Materials Project"}], "energy_above_that_mixture_meV_per_atom": 26}, "notes_on_the_results": {"notes": ["The relaxed crystal is itself among the listed phases, one from Alexandria.", "No moments survive from a start with parallel spins."]}, "run_times": {"relaxation_and_ground_state": ["The learned potential PET-MAD, first guess at the structure, which DFT may not use (14 atoms): 14 s on 4 vCPUs (AMD EPYC).", "Our DFT code, r²SCAN single point, 2 runs (14 atoms): 9 s (96 k-points, light settings) and 10 s (45 k-points, spin-polarised) on 4 vCPUs (AMD EPYC).", "Our DFT code, r²SCAN single point, 2 runs (14 atoms): 6 s (96 k-points, spin-polarised, light settings) and 12 s (288 k-points) on 16 vCPUs.", "Our DFT code, r²SCAN relaxation (14 atoms, 135 k-points, 5 steps): 12 s on 16 vCPUs (Intel Xeon).", "Our DFT code, r²SCAN single point with band energies (14 atoms, 135 k-points, bands at 148 k-points): 27 s on 16 vCPUs (Intel Xeon).", "Our DFT code, r²SCAN single point with density of states (14 atoms, 60 k-points, 480-point k-mesh for the density of states): 8 s on 16 vCPUs (Intel Xeon).", "Our DFT code, r²SCAN+SOC single point with density of states (14 atoms, 60 k-points, 480-point k-mesh for the density of states): 33 s on 16 vCPUs (Intel Xeon).", "Together these used 28 vCPU-minutes."]}}